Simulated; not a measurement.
{"formula": "ScFe5", "space_group": "F-43m", "property": "magnetic ground state among collinear orders", "method": {"name": "r²SCAN", "program": "dft", "known_error": "On metals of V to Ni other than oxides and halides in our tests, it told rightly whether a magnet has a net moment or is an antiferromagnet in 82 of 96, made strong magnets' net moments 14% too large on average, and gave moments to 13 of 22 that have no magnetic order. Its competing phases and elements may have used any of our builds. Put on one zero, their energies agreed within 0.13 meV per atom in nine of ten, but about one magnetic run in fifty ended in another state."}, "notes": ["The moments are spins alone, and a site's is that within a sphere whose radius is about 0.4 of its atom's shortest bond.", "A label such as Fe1 counts that element's sites, in the structure's order.", "The polarisation is averaged over about 0.1 eV.", "Moments that are too large can reverse the polarisation's sign, as they do in iron.", "r²SCAN puts the magnetic metals Cr, Fe and Co too low in energy beside many of their compounds, so one that has been made can seem unstable, most of all where that element is among its competing phases.", "In our tests r²SCAN made most magnetic metals' net moments too large, a few by over half. A weak moment can be several times too large, and even a large one may not be real."], "caution": "Some of these results are doubtful; see the notes after them.", "values": {"magnetic_order": "ferrimagnetic", "kind_of_order_is_decided_in_this_method": true, "net_moment_μB_per_formula_unit": 11.52, "magnetisation_T": 1.68, "site_moments_μB": {"Sc": -0.55, "Fe1": 3.08, "Fe2": 2.52}, "spin_polarisation_at_fermi_level_percent": 25, "list_of_orders": [{"order": "parallel spins on Fe1 and Fe2 with Sc opposed", "energy_meV_per_magnetic_atom": 0}, {"order": "spins opposed in 1/3 of the Fe2–Fe2 pairs at 2.42 Å and 1/3 of the Fe1–Fe2 pairs at 2.83 Å", "energy_meV_per_magnetic_atom": 205}, {"order": "spins opposed in 1/4 of the Fe2–Fe2 pairs at 2.42 Å and 1/4 of the Fe1–Fe2 pairs at 2.83 Å", "energy_meV_per_magnetic_atom": 207}]}, "structure": {"cell": {"a": 6.834}, "sites": [["Sc", "4a", 0, 0, 0], ["Fe", "4c", 0.25, 0.25, 0.25], ["Fe", "16e", 0.6248, 0.6248, 0.6248]], "relaxed_in": "r²SCAN", "starting_structure": "a calculated one from the Alexandria database"}, "ground_state": {"method": "r²SCAN", "program": "dft", "energy_above_hull_meV_per_atom": 42}, "notes_on_the_results": {"notes": ["By their coarse meshes of k-points, the list's energies can be several meV off.", "Learned potentials relaxed some other structures of this formula and put them higher, and DFT didn't calculate them, so one may still be lower.", "This is the lowest state found from 12 collinear starts. The list's distances and energies, per Fe, are from rougher runs with fewer k-points, on the structure relaxed from parallel spins. With the two compared states relaxed and with the full k-points, the best other state whose large spins aren't parallel (spins opposed in 1/4 of the Fe2–Fe2 pairs at 2.42 Å and 1/4 of Fe1–Fe2 at 2.83 Å) lies 177 meV per Fe higher. The list leaves out further states, from +274 up."]}}